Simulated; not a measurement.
{"formula": "Zn2CoO4", "space_group": "P4_122", "property": "electric field gradients and quadrupole couplings", "method": {"name": "r²SCAN+U (U = 2.3 eV on Co)", "program": "dft", "known_error": "In our tests on 74 crystals, none a known magnet or with a U, 83 quadrupole couplings lay typically 10% from the measured ones, but small ones can be far off, and in four salts with nearly degenerate d orbitals Fe's Mössbauer splittings were mostly 1.6 to 3 times too large."}, "notes": ["The gradients are for atoms at rest. Vzz is the tensor's principal value of largest size. A coupling is the size of eQVzz/h, for the isotope's tabulated quadrupole moment Q (Stone, IAEA, INDC(NDS)-0833, 2021). A site's number counts its element's sites in the structure's order.", "The gradients are those of the magnetic state, whose order, uneven filling of the orbitals or slight distortion can give a site a gradient or an asymmetry that the structure's symmetry forbids. Where it makes a site's atoms differ, the largest is given. An NQR line leaves out the hyperfine field of that order, which would split it.", "The remaining notes are on the crystal's structure and ground state.", "In our tests on oxides, the gap in r²SCAN with a U missed measured ones by 0.5 eV on average, and was about as often too wide as too narrow.", "r²SCAN+U can choose the wrong magnetic order, or give one to a crystal that really has none."], "caution": "Some of these results are doubtful; see the notes after them.", "values": {"sites": {"Zn1": {"Vzz_1e21_V_per_m2": -2.31, "asymmetry": 0.91, "isotope": "67Zn", "quadrupole_coupling_size_MHz": 6.81, "highest_NQR_line_MHz": 1.83}, "Zn2": {"Vzz_1e21_V_per_m2": -1.99, "asymmetry": 0.94, "isotope": "67Zn", "quadrupole_coupling_size_MHz": 5.88, "highest_NQR_line_MHz": 1.57}, "Co": {"Vzz_1e21_V_per_m2": -15.5, "asymmetry": 0.28, "Vzz_axis": "at 78° to its shortest bond (to O)", "isotope": "59Co", "quadrupole_coupling_size_MHz": 158, "highest_NQR_line_MHz": 33.5}, "O1": {"Vzz_1e21_V_per_m2": 8.39, "asymmetry": 0.23, "isotope": "17O", "quadrupole_coupling_size_MHz": 5.2, "highest_NQR_line_MHz": 1.54}, "O2": {"Vzz_1e21_V_per_m2": -7.66, "asymmetry": 0.21, "isotope": "17O", "quadrupole_coupling_size_MHz": 4.74, "highest_NQR_line_MHz": 1.41}}}, "structure": {"cell": {"a": 5.862, "c": 8.211}, "sites": [["Zn", "4a", 0, 0.25, 0], ["Zn", "4c", 0.2505, 0.2505, 0.375], ["Co", "4b", 0.5, 0.2574, 0], ["O", "8d", 0.033, 0.2735, 0.7498], ["O", "8d", 0.2718, 0.4824, 0.9813]], "relaxed_in": "r²SCAN+U (U = 2.3 eV on Co)", "starting_structure": "a calculated one from the Alexandria database"}, "ground_state": {"method": "r²SCAN+U", "program": "dft", "energy_above_hull_meV_per_atom": 79, "magnetic_order": "antiferromagnetic"}, "notes_on_the_results": {"notes": ["By Löwdin's projections, Co's d orbitals hold 7.06 electrons, and dxy + dx²−y² − (dxz + dyz)/2 − dz² is −0.53, with z along the axis of Vzz. These counts move charge from anions to cations, so they compare only between sites with like neighbours, and to about 0.03 electron. A positive imbalance makes Vzz more positive, but uneven p orbitals, which aren't counted, often outweigh it.", "Where the asymmetry is near 1, Vzz's sign and axis say little.", "The remaining notes are on the crystal's structure and ground state.", "The electrons with a U may settle in several states, and this is the lowest that a search found in this cell."]}, "run_times": {"this_property": ["r²SCAN+U single point with electric field gradients (28 atoms, 150 k-points, spin-polarised): 1.8 min on 16 vCPUs (AMD EPYC).", "r²SCAN+U single point (28 atoms, 150 k-points, spin-polarised): 2.2 min on 16 vCPUs (AMD EPYC).", "Together these used 65 vCPU-minutes."]}}